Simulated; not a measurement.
{"step": "Si2H6* + F* → SiH3SiH2* + HF*", "covered_by": "F*, 8 in the cell, or 5.1 a nm²", "face": "IrSi(011)", "about": "Part of a network of reactions for the thermal atomic layer deposition of IrSi on itself. The slab was cut from the crystal at rev-vdW-DF2's lattice (a = 5.556, b = 3.295, c = 6.265 Å), and is 7.4 Å thick, with its lowest 50% of atoms held and Si outermost. In rev-vdW-DF2 it had the lowest surface energy, by only 1 to 3%, of 38 endings of 9 low-index faces that aren't polar, each in its smallest cell, at chemical potentials midway between those of the film's equilibria with its two neighbouring solids. In rev-vdW-DF2's tests of this slab with Cl, CO and an adatom, a finer k-mesh than the energies' moved an energy of adsorption by up to 0.03 eV (1.6%), and more held layers by 0.07 eV (4.1%), where the percentages are of those energies' mean size.", "method": "Plane-wave PAW DFT in our DFT code. rev-vdW-DF2 made the structures and vibrations, from starts that learned potentials proposed, and r²SCAN+rVV10, optB88-vdW and RPBE are single points on those structures. optB88-vdW is close kin to rev-vdW-DF2, so their agreement shows little. RPBE has no dispersion, so it binds large fragments too weakly, to the slab and to each other. A star marks what is adsorbed. Energies are electronic, with no zero-point energy unless they say so. PET-MAD ran with D3 dispersion. The slab is Ir48Si48, with its lowest 48 atoms held, in a cell of 1.57 nm² by 25 Å, with a dipole correction. Its k-mesh is 2×2 shifted for structures and 2×2 shifted for energies, which are extrapolated from a Gaussian smearing of 0.2 eV. Each energy had a search for lower electronic states. rev-vdW-DF2's also tested for a magnet, and the other methods have spin only where it found one. In a bond or a structure the slab's atoms are marked (s) and the layer's (l), and z is from the slab's highest atom under the layer alone. Atoms count as bonded within 1.22 times the sum of their covalent radii plus 0.1 Å, and hollows of different stacking aren't told apart. Wavenumbers are with the slab held still, so by the reduced mass the stretch of a bond to one of its atoms is too low, by up to about half where that atom is much the lighter. The layer is held still too, so the stretch of a heavy atom's bond to one of its light atoms can be several times too low. The layer's copies are spectators, and whatever the equation names is added to them. Every structure has that same count, which stay whole on the slab but are arranged anew, and its energy is taken against the layer alone, as its own search arranged it, which needn't be the lowest way. What is added can squeeze the spectators into the rest of a small cell, which can cost more than on a wide face at this coverage. Only a metal atom that is added, bare or in a complex, may bond to spectators, and not if one of its ligands is their like. Any other bond to one counts as another species, and so as another step. Whether such a layer would form, or last at a process's temperature, isn't tested here. Each reactant and product is at its lowest found, in a cell of its own with the whole layer. But Si2H6* was sought by landing the free molecule, so a lower form may lie behind a barrier. A path may pass through such a form, and the values still count from the given one.", "the_layer_alone_in_rev-vdW-DF2": {"copies_by_their_bonds": {"F to 1 Si": 8}}, "search": "The learned potential PET-MAD began 36 scans and 80 guesses with the bonds half made, tried tops in 144 further arrangements of the spectators, and refined the lowest. DFT tried 1 of its lowest paths, and a lower one may exist. Moves between sites, of the spectators too, are taken to be faster than the step.", "known_errors": ["Against 15 barriers of small molecules on Ru, Rh, Ir and NiAl, derived from measurements (three are those of functionals that match molecular beams, one of them RPBE), the mean absolute error was 0.41 eV (46% of the mean size) in rev-vdW-DF2, 0.50 (55%) in r²SCAN+rVV10, 0.35 (39%) in optB88-vdW and 0.16 (18%) in RPBE. On average rev-vdW-DF2 put the 7 from the gas 0.56 eV (77%) too low, the 5 splittings on the surface 0.29 eV (31%) too low and the 3 recombinations 0.28 eV (22%) too high. In rev-vdW-DF2, 29 differences between them of over 0.2 eV (0.87 on average) were 58% off, and 86% had the right sign. So rev-vdW-DF2 missed our pass mark (0.2 eV and 25%, with differences under 50% off and 85% right in sign). RPBE met it. Trends between faces are barely tested. No measured case had a halogen, a precursor or a large ligand, or was on Mo or a silicide.", "That check is of clean faces. Among spectators only two values were checked, water's binding among O on Ru and CO's barrier to burning among O on Rh (with 0.44 of a layer, against the measured 0.5), and the mean absolute error was 0.18 eV (20% of the mean size) in rev-vdW-DF2, 0.33 (37%) in r²SCAN+rVV10, 0.18 (21%) in optB88-vdW and 0.27 (30%) in RPBE. These are too few for a pass.", "A lower arrangement may exist. A fragment that is no step's reactant has seldom had such a start.", "Of 161 random states and tops on covered faces, a search twice as long from another seed found one lower by over 0.1 eV for 29 (18%), by 1.12 eV at most, and only a higher one for 25. It found one for 1 of the 2 that had none.", "In 14 random cases with no spin in the narrower cells, VASP's r²SCAN+rVV10 gave the saddles' heights over their two ends within 0.008 eV of this program's on average (1.0% of their mean size), and 0.04 eV at worst."], "outcome": "The top is a saddle that was converged on DFT's forces, with a negative curvature along its mode. DFT relaxations from its two sides gave the structures before and after it. Those could stop at 0.05 eV/Å, so either may be a shelf and no true minimum. It's the highest point of a path of several stages, not all of which DFT followed. The reactants are still whole on both sides of this saddle, so it only changes how they're bound. ", "top_above_the_products_eV": {"covered": {"rev-vdW-DF2": 2.21, "r²SCAN+rVV10": 2.49, "optB88-vdW": 1.84, "RPBE": 2.2, "range": "0.65 eV, 30% of their mean size (0.65 eV without RPBE)"}}, "rates": {"about": "By transition-state theory, at kT/h over the highest in free energy of the top and the two sides, with no tunnelling, diffusion or count of equivalent paths. Where two fragments meet, a constant is per site, and is to be multiplied by both coverages. The adsorbate's atoms vibrate harmonically on a rigid slab, with imaginary modes and those under 50 cm⁻¹ raised to that, which understates the entropy of what is loosely bound. They leave out the layer's own vibrations and the entropy of its arrangements.", "°C": [200, 300, 400]}, "in_rev-vdW-DF2": {"apart": {"Si2H6*": "H to 1 Ir", "F*": "F to 1 Si", "HF*": "no bond to the slab", "SiH3SiH2*": "Si to 2 Ir; H to 1 Ir (×2); Si to 1 Ir"}, "along_the_path": {"before": {"eV_against_the_top_on_the_structures_mesh": -0.01, "parting_Si1–H2_Å": 1.58, "forming_H2–F9_Å": 2.93, "bonded": "H to 1 Ir (×2); F to 1 Ir"}, "top": {"eV_against_the_top_on_the_structures_mesh": 0.0, "parting_Si1–H2_Å": 1.6, "forming_H2–F9_Å": 2.58, "bonded": "H to 1 Ir (×2); F to 1 Ir"}, "after": {"eV_against_the_top_on_the_structures_mesh": -0.39, "parting_Si1–H2_Å": 1.91, "forming_H2–F9_Å": 2.43, "bonded": "Si to 1 Ir (×2); H to 1 Ir (×2); F to 2 Ir"}}, "at_the_top": {"bonds_to_the_slab_Å": {"H2–Ir(s)": [1.81], "H6–Ir(s)": [1.95], "F9–Ir(s)": [2.06]}, "own_bonds_Å": {"Si1–H2": 1.6, "Si1–H3": 1.48, "Si1–H4": 1.49, "Si1–Si5": 2.38, "Si5–H6": 1.57, "Si5–H7": 1.49, "Si5–H8": 1.49}, "bader_charge_e": -0.28, "bader_charges_e": {"Si1": 1.87, "H2": -0.5, "H3": -0.6, "H4": -0.59, "Si5": 1.92, "H6": -0.55, "H7": -0.61, "H8": -0.61, "F9": -0.61}, "work_function_eV": {"the_layer_alone": 6.68, "with_it": 6.14}, "wavenumbers_cm-1": "43 75 78 117 148 153 176 264 302 395 418 427 476 551 599 711 775 794 890 914 978 1691 1754 2181 2194 2204 2220", "to_the_nearest_spectators_Å": ["F9–F(l) 2.73", "Si1–F(l) 2.97", "Si5–F(l) 3.25"], "structure_Å": "Si1 0.00 0.00 2.36; H2 -0.21 -0.69 0.93; H3 1.04 -0.80 3.04; H4 -1.35 -0.28 2.91; Si5 0.48 2.33 2.47; H6 0.45 3.00 1.06; H7 -0.54 3.02 3.29; H8 1.85 2.60 2.98; F9 -1.52 -2.92 0.95; Ir(s) 0.65 -0.66 -0.66; Ir(s) 0.20 3.73 -0.73; Ir(s) -0.96 -3.24 -1.01; F(l) -1.25 -5.56 1.61; F(l) 2.82 0.57 1.61; F(l) -2.37 3.60 1.59"}}, "notes": ["The clean face's top is no saddle."], "doubts": ["Some of these results are doubtful; see the notes after them."], "notes_on_the_results": {"doubts": ["In rev-vdW-DF2 1 of 5 starts of Si2H6* didn't stay as they were. The lowest of those became SiH3SiH2* + H*, 0.11 eV below the given state, which may be short-lived.", "On PET-MAD 27 of 56 starts of Si2H6* broke up, so it may split where it reaches the slab, as most of those starts put it in a ready hole in the layer. Its state is only the lowest that stayed whole.", "F*, with the layer, moves an atom of the slab by about 0.96 Å, so it doesn't simply lie on the face as that was cut.", "In rev-vdW-DF2 1 of 4 starts of F* didn't stay as they were. The lowest of those moved an atom of the surface by 1.8 Å, 0.23 eV below the given state, which may be short-lived.", "SiH3SiH2* is 0.24 eV higher in rev-vdW-DF2 in the lowest pose found with no bond past the usual limit.", "On a rigid slab the saddle has no imaginary mode, so its lowest one is left out of the rates."]}, "run_times": ["a search for a fragment's layers with the learned potential PET-MAD (120 atoms): 2,787 s on 16 vCPUs (AMD EPYC).", "anneals by molecular dynamics, and relaxations with a learned potential, and not DFT (104 atoms): 129 s on one shared H100.", "relaxations with a learned potential, and not DFT (104 atoms): 2 s on one shared H100.", "rev-vdW-DF2 relaxation of a slab in our DFT code, 2 runs (104 atoms): 118 to 120 s each on 16 vCPUs (AMD EPYC).", "rev-vdW-DF2 single point on a slab in our DFT code, with a search for lower electronic states, 4 runs (104 to 113 atoms): 55 to 994 s each on 16 vCPUs (AMD EPYC, Intel Xeon).", "a search for a fragment's poses with the learned potential PET-MAD (104 atoms): 330 s on 16 vCPUs (Intel Xeon).", "a search for a step's saddles with the learned potential PET-MAD, 2 runs (105 to 113 atoms): 3,924 to 4,131 s each on 16 vCPUs (AMD EPYC, Intel Xeon).", "a search for a fragment's poses among spectators with the learned potential PET-MAD (112 atoms): 595 s on 16 vCPUs (AMD EPYC).", "rev-vdW-DF2 search for a saddle and its ends in our DFT code, with the learned potential PET-MAD choosing the steps (113 atoms): 1,429 s on 16 vCPUs (Intel Xeon).", "r²SCAN+rVV10 single point on a slab in our DFT code, with a search for lower electronic states, 2 runs (104 to 113 atoms): 202 to 221 s each on 16 vCPUs (AMD EPYC, Intel Xeon).", "optB88-vdW single point on a slab in our DFT code, with a search for lower electronic states, 2 runs (104 to 113 atoms): 57 to 58 s each on 16 vCPUs (AMD EPYC).", "RPBE single point on a slab in our DFT code, with a search for lower electronic states, 2 runs (104 to 113 atoms): 36 to 82 s each on 16 vCPUs (Intel Xeon).", "rev-vdW-DF2 force constants of an adsorbate by finite differences in our DFT code, 2 runs (113 atoms): 458 to 781 s each on 16 vCPUs (AMD EPYC)."]}